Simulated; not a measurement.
{"property": "adsorption energy", "adsorbate": "Ru(dmbd)(CO)3", "adsorbate_name": "tricarbonyl(2,3-dimethylbutadiene)ruthenium", "adsorbate_formula": "C9H10O3Ru", "surface": "bare α-MoO₃(010)", "series": ["Adsorption of compounds of Ru on bare α-MoO₃(010), changing the ligands", "Adsorption of Ru(dmbd)(CO)3 on bare oxides, changing the oxide"], "definition": "The energy of the slab with one adsorbate, less those of the relaxed clean slab and the free adsorbate, so that a negative one means binding. It has no zero-point, thermal or spin–orbit term.", "method": "Plane-wave PAW DFT, with a dipole correction and Gaussian smearing of 0.01 eV, extrapolated to none. r²SCAN+rVV10 relaxed the slabs at a cutoff of 570 eV with a shifted 2×2 mesh. rev-vdW-DF2, RPBE-D3 and HSE06-D3 are self-consistent single points on those structures, at 510 eV. D3 is the dftd3 library's, with zero damping for RPBE and Becke–Johnson damping for HSE06. The free adsorbate is in a box, at Γ, relaxed from a conformer that the learned potential OrbMol chose. The DFT code's cutoffs are the middle of a smooth edge, and its single points have its search for lower electronic states. The slab's runs have no spin, and that with the adsorbate was tested for a magnetic state. This state may have a partly filled band, so it and the clean slab also had single points with a shifted 4×4 mesh. Those move its energy in r²SCAN+rVV10 only by 0.01 eV (2% of the first value), and the first mesh's values are kept.", "slab": "The slab was cut from the bulk crystal, with one double layer of octahedra, of which the lower Mo and two in three of their O are held. Its cell has 54 O and 18 Mo, and one adsorbate on one side, which is 0.77 per nm².", "search": "The learned potential PET-MAD with D3 and another learned potential proposed poses from 240 starts and 48 further moves. DFT took a few steps in 14 trials, and went on to relax 5. The search was for the whole molecule, and didn't look for its reactions, whose products may lie much lower. A further search with PET-MAD, from 80 more starts, let the molecule's ligands slip on its metal, and DFT's trials include its best whole poses. Starts were put in contact, so a barrier may lie between the gas and a structure here.", "known_errors": "Against 25 measured energies of small molecules on bare MgO, TiO₂ and ZnO, r²SCAN+rVV10 passed our check. It missed them by 0.12 eV on average (20% of their mean), always binding too strongly, and changes between like cases by 0.08 eV (23%). The other methods' errors in the energies were 9% in rev-vdW-DF2, 17% in RPBE-D3, 24% in HSE06-D3 and 19% in ωB97M-V. None of those adsorbates had Ru, so this case counts as unchecked. In 76 adsorptions of molecules on silicon and, less often, its oxide and nitride, mostly weak ones, the mean differences from our values corrected to CCSD(T) were 8% (0.05 eV) for r²SCAN+rVV10, 10% for rev-vdW-DF2, 12% for ωB97M-V, 15% for RPBE-D3 and 17% for HSE06-D3. In 70 random cases, two searches that were at least as thorough as this one differed by over 0.05 eV in five (by up to 1.2 eV, or about 50%), and in a sixth only one of them found a minimum with the molecule whole. So a lower structure is missed in a few per cent or more. In 25 cases, 1.3 to 2 times the area moved the energy by 0.02 eV on average (1%), and 0.19 at most. In 27 cases on nine crystalline faces, a slab half as thick again moved it by 0.01 eV on average (1%) and 0.08 at most, but on rutile TiO₂(110) the thickness moved it by up to 0.3 eV (12%).", "notes": ["The face's indices are those of the setting Pbnm. The slab is one sheet, which is too thin for a step that removes Mo."], "doubts": ["Some of these results are doubtful; see the notes after them."], "adsorption_energy_eV": {"r²SCAN+rVV10": -0.65, "rev-vdW-DF2": -0.5, "RPBE-D3": -0.52, "HSE06-D3": -0.58}, "agreement": "The 4 functionals agree on the sign. They span 0.15 eV, or 23% of r²SCAN+rVV10's value.", "log10_of_the_desorption_rate_per_s": {"about": "Only an estimate, which takes the binding energy for the barrier. Its prefactor of 1e16 per second is assumed, and could be off by two or three powers of ten. Each 0.1 eV of error in the energy is about another, and r²SCAN+rVV10 mostly binds too strongly, so the true rate is probably higher, and may lie outside the range. A reaction may come first.", "150 °C": {"r²SCAN+rVV10": 8, "range_over_the_functionals": [8, 10]}, "300 °C": {"r²SCAN+rVV10": 10, "range_over_the_functionals": [10, 12]}}, "in_r²SCAN+rVV10": {"geometry": {"about": "A bond here is a distance within 0.4 Å of the sum of two covalent radii, or 0.3 Å with H.", "binding": "No atom of it is within bonding distance of the surface, and it has no ordinary hydrogen bond.", "pair_that_comes_nearest_to_a_bond_ang": {"adsorbate Ru to surface O": 3.43}, "height_of_its_lowest_O_over_the_outermost_O_ang": 0.82, "its_most_changed_bonds_free_and_adsorbed_ang": {"Ru–C": [[2.202, 2.216], [2.203, 2.216], [2.214, 2.226], [2.213, 2.224]]}, "largest_move_in_the_slab_but_for_H_ang": {"O": 0.17}, "shortest_distance_to_its_periodic_images_ang": 5.27}, "parts_of_the_energy_eV": {"straining_the_slab": 0.05, "straining_the_adsorbate": 0.02, "between_its_periodic_images_without_the_slab": -0.02, "joining_the_two_in_those_shapes": -0.7}, "rVV10's_term_within_the_whole_eV": -0.49, "bader_charges_e": {"net_on_the_adsorbate's_atoms": 0.17}, "dipole_of_the_free_adsorbate_debye": 3.46, "shift_of_the_vacuum_level_on_adsorption_eV": -0.7, "other_relaxed_structures": [{"binding": "Its Ru is bonded to 1 O of the surface.", "closest_bonds": ["adsorbate Ru (which had bonds to 7 C) to surface O (which had bonds to 1 Mo), 2.04 Å"], "energy_from_the_same_zero_eV": -0.28}], "structure": {"about": "In Å, from the slab's nearest atom, with z along the outward normal.", "cell_ang": [[11.036, 0.0, 0.0], [0.0, 11.71, 0.0], [0.0, 0.0, 27.0]], "adsorbate": ["Ru -1.32 0.32 3.15", "C -0.13 -0.87 4.59", "C 0.76 -0.34 3.60", "C 1.59 -1.24 2.74", "C 0.75 1.08 3.43", "C 1.58 1.78 2.40", "C -0.14 1.82 4.28", "H -0.23 -1.95 4.62", "H -0.22 -0.39 5.56", "H 1.17 -2.25 2.72", "H 1.68 -0.89 1.71", "H 2.60 -1.31 3.15", "H 1.71 1.19 1.49", "H 2.57 1.98 2.80", "H 1.13 2.74 2.13", "H -0.26 2.87 4.05", "H -0.24 1.58 5.33", "C -1.81 -1.19 2.08", "O -2.07 -2.09 1.41", "C -1.80 1.49 1.73", "O -2.05 2.16 0.84", "C -2.90 0.44 4.22", "O -3.82 0.53 4.89"], "nearest_atoms_of_the_slab": ["O 0.00 0.00 0.00", "O 3.51 0.04 0.00", "O -0.07 4.02 0.03", "O -3.95 4.04 0.03", "O -3.89 -3.90 0.01", "O -3.91 0.03 0.03", "O -0.11 -3.86 0.01", "O -3.85 1.95 -1.82", "O -0.15 1.96 -1.82", "O -2.00 3.82 -2.13", "O 3.51 3.94 0.01", "Mo -3.84 0.21 -1.63", "Mo -3.85 4.12 -1.63", "Mo -0.15 4.13 -1.63", "Mo -0.14 0.21 -1.65", "O -3.84 -1.96 -1.84", "O -2.00 -0.07 -2.14", "Mo 3.52 0.21 -1.66", "O -0.16 -1.96 -1.87", "O 3.51 -3.84 0.01", "Mo -3.84 -3.70 -1.65", "O 3.52 1.95 -1.87"]}}, "orbital_levels_from_the_vacuum_eV": {"about": "A thin slab's edges differ from a thick crystal's, and may be those of either face. An empty level within 1.2 eV of the vacuum is left out.", "r²SCAN+rVV10": {"clean_slab_over_the_whole_zone": {"highest_filled": -8.9, "lowest_empty": -6.58}, "free_adsorbate": {"highest_filled": -5.77, "lowest_empty": -1.55}, "clean_slab_on_the_mesh": {"highest_filled": -9.01, "lowest_empty": -6.4}, "with_the_adsorbate_on_the_mesh": {"highest_filled": -5.77, "lowest_empty": -5.71, "shares_of_those_on_the_adsorbate": [0.91, 0.06]}}, "HSE06": {"clean_slab_over_the_whole_zone": {"highest_filled": -9.62, "lowest_empty": -6.35}, "free_adsorbate": {"highest_filled": -6.19}, "clean_slab_on_the_mesh": {"highest_filled": -9.74, "lowest_empty": -6.15}, "with_the_adsorbate_on_the_mesh": {"highest_filled": -6.11, "lowest_empty": -5.87, "shares_of_those_on_the_adsorbate": [0.97, 0.01]}}}, "notes_on_the_results": {"doubts": ["With the adsorbate the slab has little or no gap in r²SCAN+rVV10, so the energy may depend more than usual on the cell, the mesh and the functional."]}, "runs_below": "They are those on the slab with its adsorbate, and any that ran out of memory. The references' had like inputs, and are left out with their warnings. The first steps were stopped after six on purpose, which the DFT code can call a failure.", "run_times": ["relaxations with a learned potential, and not DFT (95 atoms): 49 s on one shared H100.", "search for poses with the learned potential PET-MAD-S 1.6.0 and D3, 2 runs (95 atoms): 1,005 to 1,535 s each on 16 vCPUs (AMD EPYC, Intel Xeon).", "r²SCAN+rVV10 first steps from several poses in the DFT code, 4 runs (95 atoms): 824 to 1,234 s each on 8 vCPUs (AMD EPYC, Intel Xeon).", "r²SCAN+rVV10 relaxation, 7 runs (95 atoms): 88 to 675 s each on 8 vCPUs (AMD EPYC, Intel Xeon).", "r²SCAN+rVV10 single point, 3 runs (95 atoms): 842 to 1,386 s each on 8 vCPUs (AMD EPYC).", "rev-vdW-DF2 and RPBE single points (95 atoms): 110 s on 8 vCPUs (AMD EPYC).", "run in the DFT code that needed more memory: 488 s on 8 vCPUs (AMD EPYC).", "HSE06 single point (95 atoms): 639 s on 16 vCPUs (AMD EPYC).", "r²SCAN+rVV10 single point (95 atoms): 300 s on 16 vCPUs (AMD EPYC)."]}